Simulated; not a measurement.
{"formula": "Ba2MnPaS5", "space_group": "Cmc2_1", "property": "refractive index and optical absorption", "method": {"name": "r²SCAN+rVV10 by independent particles, moved to HSE06's gap, without excitons, local fields, phonons or spin–orbit coupling", "program": "dft", "known_error": "In our test on PbTe, whose gap spin–orbit coupling nearly closes, this method falsely made it a solar cell of 28% efficiency."}, "notes": ["Spin–orbit coupling, which is left out, splits a partly filled f shell, and may change the gap and this spectrum markedly.", "HSE06 can hold up moments and open a false gap in a compound that is really a metal, as many with one d electron or a mixed valence are.", "The onsets share the error of HSE06's gap. We have no test on such magnets, and in our tests on four magnetic dioxides of actinides HSE06 missed the measured gap by 0.3 eV on average.", "The remaining notes are on the crystal's structure and ground state.", "Few compounds of Pa have been made, so a missing competing phase is likelier than usual.", "A partly filled 5f shell has several states in r²SCAN, and a calculation can end in one that is up to 0.1 eV per atom above the lowest, with another gap and another ranking of the magnetic orders.", "r²SCAN puts the filled 5f levels of protactinium too high and the empty ones too low, so the real gap may be much wider than r²SCAN's.", "The ground state's band edges weren't searched for again with spin–orbit coupling, so its gap with that may be too wide. The ground state's two gaps alone don't show whether spin–orbit coupling has inverted the bands.", "With spin–orbit coupling a gap in r²SCAN+rVV10 is usually too narrow, unless the bands are inverted, so it needn't be nearer the real one than the gap without.", "r²SCAN+rVV10 can choose the wrong magnetic order, or give one to a crystal that really has none."], "caution": "Some of these results are doubtful; see the notes after them.", "values": {"refractive_index_at_long_wavelengths": 2.28, "electronic_permittivity": 5.19, "refractive_index_at_589_nm": 2.38, "refractive_index_at_589_nm_by_polarisation": {"along a": 2.44, "along b": 2.39, "along c": 2.3}, "birefringence_at_long_wavelengths": 0.099, "birefringence_at_589_nm": 0.152, "abbe_number": null, "onset_of_direct_absorption_at_1_per_μm_eV": 1.98, "onset_above_band_gap_eV": 0.36, "onset_of_direct_absorption_at_10_per_μm_eV": 4.25, "direct_absorption_at_589_nm_per_μm": 0.72, "efficiency_of_an_ideal_solar_cell_0.5_μm_thick_by_direct_absorption_percent": 17.2}, "structure": {"cell": {"a": 4.194, "b": 17.781, "c": 12.787}, "sites": [["Ba", "4a", 0, 0.1084, 0], ["Ba", "4a", 0, 0.1242, 0.3648], ["Mn", "4a", 0, 0.4485, 0.2456], ["Pa", "4a", 0, 0.2034, 0.6663], ["S", "4a", 0, 0.0492, 0.6526], ["S", "4a", 0, 0.2907, 0.0262], ["S", "4a", 0, 0.3121, 0.3093], ["S", "4a", 0, 0.3525, 0.68], ["S", "4a", 0, 0.5028, 0.4109]], "relaxed_in": "r²SCAN+rVV10", "starting_structure": "a calculated one from the Alexandria database"}, "ground_state": {"method": "r²SCAN+rVV10", "program": "dft", "energy_above_hull_meV_per_atom": 22, "magnetic_order": "antiferromagnetic"}, "notes_on_the_results": {"notes": ["Spin–orbit coupling takes much of r²SCAN+rVV10's gap, so this spectrum, which lacks it, may be far from the real one.", "Every transition is moved up by 1.28 eV, which makes the least direct gap 1.63 eV, as in HSE06. That is also its band gap, to within 0.02 eV.", "The transition across r²SCAN+rVV10's least direct gap is forbidden or nearly so: its Kane energy 2|p|²/m is under 0.01 eV. No transition at that point up to 3.0 eV higher has a mean Kane energy of 1 eV.", "Direct absorption that is under 1 per μm, but can still matter in a thick piece, begins at the least direct gap of 1.63 eV.", "Some polarisation reaches 1 per μm at 1.79 eV, and each has done so by 2.42 eV. But they don't all reach it at once until 3.22 eV. By axis, it is first reached at 2.43 eV along a, 1.79 eV along b and 1.97 eV along c.", "Up to 9 eV, the mean ε₂, smoothed by 0.1 eV, has peaks of 0.33 at 2.6 eV, 6.2 at 5.6 eV and 7.2 at 8.0 eV.", "Light of 589 nm lies above the direct gap, so the index there is the real part of a complex one, which we haven't tested and which can change fast with the wavelength. The mean index rises by 0.0341 from 656 to 486 nm, for an Abbe number of 40.5, which doesn't count, since the crystal absorbs at or near those wavelengths.", "Sunlight (AM1.5G) offers 24.8 mA/cm² above the band gap of 1.62 eV, of which a film 500 nm thick on a mirror, with no reflection at its front, absorbs 14.3. With only the radiative loss of a perfect absorber with that gap, a film's efficiency would be 17.2%. That is as uncertain as the absorption near the edge.", "The shift exceeds the gap that it corrects, so the strength of the absorption near the edge is uncertain. Where that absorption is strong, the index is uncertain too, even at long wavelengths. In a magnet one shift for all transitions is crude, and those within an ion's own shell, which colour many such crystals, are missing. Its magnetic order, with its orbitals, has less symmetry than the given structure, and so adds to any difference between polarisations. Domains, or warmth, would average that part out. With Pa, spin–orbit coupling could lower the edge by anything from almost nothing to about 1.2 eV, and no value from this spectrum is corrected for that. If p, d or f levels of Pa form a band edge, spin–orbit coupling mixes them, which can brighten a weak or forbidden transition, though not one that parity forbids, and can shrink the spread between polarisations. r²SCAN+rVV10 misplaces the f levels of Pa, so the transitions from or to them are unreliable.", "The order of its spins splits polarisations that the given structure makes alike, so the spread of the onsets is unsure, and the birefringence may owe something to that order.", "The remaining notes are on the crystal's structure and ground state.", "The ground state's moments on protactinium are the spins alone, without the orbital moments that spin–orbit coupling brings. The real moments on protactinium, and their order, may be quite different, or they may vanish."]}, "run_times": {"this_property": ["HSE06 single point with band energies, 2 runs (36 atoms, 4 k-points, bands at 4 k-points, spin-polarised): 10 to 42 min each on 32 vCPUs (Intel Xeon).", "PBEsol+U single point, with its SCF unconverged, 2 runs (36 atoms, 4 k-points, spin-polarised): 4.1 to 7.1 min each on 4 vCPUs (AMD EPYC).", "PBEsol+U single point (36 atoms, 4 k-points, spin-polarised): 3.0 min on 16 vCPUs (AMD EPYC).", "PBEsol+U single point (36 atoms, 4 k-points, spin-polarised): 25 s on 4 vCPUs (AMD EPYC).", "PBEsol+U search for the lowest filling of the orbitals (36 atoms, 4 k-points, spin-polarised, light settings): 69 s on 4 vCPUs (AMD EPYC).", "r²SCAN+rVV10 single point with independent-particle optics, 2 runs (36 atoms, 48 k-points, spin-polarised): 7.2 min (1 k-point for the optics, 153 empty bands) and 2.2 h (279 empty bands, k·p interpolation between the k-points) on 16 vCPUs (AMD EPYC).", "Together these used 66 vCPU-hours."]}}